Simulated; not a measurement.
{"formula": "Mn(OH)F", "space_group": "R3m", "property": "effective masses", "method": {"name": "r²SCAN+U+rVV10 without spin–orbit coupling or phonons, as the bare bands' conductivity masses, averaged over each edge's carriers at 300 K", "program": "The DFT code and BoltzTraP2 26.3.1"}, "notes": ["A carrier's mass is the harmonic mean over directions.", "The distance to the next band is the least at one k-point, among the states within 0.1 eV of the edge.", "The masses are averaged over magnetic domains.", "The moments are held in their order, which a real crystal may have lost at 300 K. Another order, even of nearly the same energy, can halve or double a heavy mass.", "The magnetic cell is 4 times as large as the crystal's primitive cell. That folds the bands, so the next band can be the same one, brought from another wavevector.", "These masses can depend strongly on the U, and with the same U two codes differed by a quarter in one of our tests. Real carriers in such a crystal may hop as small polarons, which are left out.", "The remaining notes are on the crystal's structure and ground state.", "In our tests on oxides of divalent Mn or Ni, the gap in r²SCAN with a U was mostly too narrow, by up to 1.8 eV.", "r²SCAN+U+rVV10 can choose the wrong magnetic order, or give one to a crystal that really has none."], "caution": "Some of these results are doubtful; see the notes after them.", "structure": {"cell": {"a": 3.293, "c": 14.315}, "sites": [["Mn", "3a", 0, 0, 0], ["O", "3a", 0, 0, 0.3977], ["H", "3a", 0, 0, 0.4659], ["F", "3a", 0, 0, 0.5851]], "relaxed_in": "r²SCAN+U+rVV10 (U = 1.7 eV on Mn)", "starting_structure": "a calculated one from the Alexandria database"}, "values": {"electron_mass_mₑ": 0.51, "electron_masses_by_direction_mₑ": {"in the ab plane": 0.49, "along c": 0.54}, "electron_density_of_states_mass_mₑ": 0.5, "effective_density_of_conduction_states_at_300_K_per_cm3": 8.9e+18, "distance_to_the_next_conduction_band_of_its_spin_eV": 2.07, "hole_mass_mₑ": 14, "hole_masses_by_direction_mₑ": {"in the ab plane": 11, "along c": 26}, "hole_density_of_states_mass_mₑ": 17, "effective_density_of_valence_states_at_300_K_per_cm3": 1.7e+21, "distance_to_the_next_valence_band_of_its_spin_eV": 0.02}, "ground_state": {"method": "r²SCAN+U+rVV10", "program": "dft", "energy_above_hull_meV_per_atom": 25, "magnetic_order": "antiferromagnetic"}, "notes_on_the_results": {"notes": ["The remaining notes are on the crystal's structure and ground state.", "The crystal's relaxation began in space group Cm with 4 atoms in the primitive cell, and ended within 0.03 Å of the higher symmetry of space group R3m.", "The crystal lies 25 meV per atom above another structure of this formula, one from our own calculations in space group Pmn2_1.", "In its magnetic order, a distortion shifts atoms by up to 0.01 Å, which is averaged out in the structure that is given."], "on_the_method": {"known_error": "We have no test on magnets or on bands as narrow as its holes', whose masses depend strongly on the functional and the U, and whose real carriers often hop as small polarons."}}, "run_times": {"this_property": ["r²SCAN+U+rVV10 single point with band energies, 6 runs (16 atoms, 216 k-points, spin-polarised): from 35 s (bands at 146 k-points) to 2.5 min (bands at 320 k-points) on 16 vCPUs (Intel Xeon), summing to 6.6 min.", "BoltzTraP2, band interpolation and Boltzmann transport (16 atoms, 10 bands, 656 irreducible k-points): 13 s on 4 vCPUs (AMD EPYC).", "Together these used 1.8 vCPU-hours."]}}